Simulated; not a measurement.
{"formula": "SnS2", "space_group": "P6_3mc", "property": "point defect", "of": {"defect": "Eu on Sn's site"}, "method": {"name": "HSE06 supercell at one k-point, with the atoms held where r²SCAN+rVV10 left them after a search in PBEsol, and corrected for its size", "program": "VASP 6.6.1, with our DFT code for the band gap and the permittivities, and pydefect 0.10.1 for the correction", "known_error": "Levels of a 4f shell weren't checked against measurement, but in r²SCAN Eu's lay 1.1 and 2.9 eV nearer the valence band, in two crystals, than an empirical model of spectra puts them."}, "notes": ["Charges from +1 to −3 were calculated, in a supercell of 54 atoms whose images lie 11.0 Å apart. There, at one mean-value k-point, away from Γ, VASP relaxed 15 defect structures with PBEsol, and then, with r²SCAN+rVV10, the best at each charge that the defect held. A relaxation stops, often at its first step in the second functional, once it is predicted to gain under 4 meV more in the first or 8 meV in the second, and that gain is counted. One that runs out of steps may have up to 50 meV left. The size correction (after Kumagai and Oba) uses a static permittivity of 5.5 to 16.8 by axis.", "VASP then ran HSE06 on four of the defect's structures and on the perfect cell, with the atoms held. Those are the states that were stable in r²SCAN or might become so, and the hybrid hasn't tested any other charge. The valence-band top is the perfect cell's highest level, moved by r²SCAN's step from its k-point to the true top, and the gap of 2.2 eV is HSE06's by our DFT code. These values leave out spin–orbit coupling, which hardly changes the ground state's gap.", "Each charge's spin was set by Hund's rule.", "The remaining notes are on the crystal's structure and ground state.", "The gap in r²SCAN+rVV10 is typically 20 to 30% too narrow, by our tests."], "caution": "Some of these results are doubtful; see the notes after them.", "values": {"stable_charges": null, "transition_levels": null}, "structure": {"cell": {"a": 3.661, "c": 11.943}, "sites": [["Sn", "2b", "1/3", "2/3", 0], ["S", "2a", 0, 0, 0.1227], ["S", "2b", "1/3", "2/3", 0.3774]], "relaxed_in": "r²SCAN+rVV10", "starting_structure": "a calculated one from the Materials Project"}, "ground_state": {"method": "r²SCAN+rVV10", "program": "our DFT code", "energy_above_hull_meV_per_atom": 0, "magnetic_order": "none"}, "notes_on_the_results": {"notes": ["Its levels in HSE06 aren't settled, since not every run finished soundly.", "Counting from the valence-band top, the study from r²SCAN+rVV10's energies, in the same gap, has (+1/0) at 0.35 eV; (0/−1) at 0.88 eV.", "These further numbers aren't settled. By HSE06's own states, at +1, 0 and −1, (+1/0) lies 0.02 eV above the valence-band top, and (0/−1) lies 0.36 eV above the valence-band top. The energy of so spread a hole depends on the cell. At its one k-point, the perfect crystal's highest filled level lies 0.12 eV below the valence-band top, and the hole gains up to 0.10 eV by exchange with itself."]}, "run_times": {"this_property": ["Our DFT code, r²SCAN single point, 2 runs (6 atoms): 9 s (98 k-points) and 13 s (400 k-points) on 4 vCPUs (Intel Xeon).", "Our DFT code, r²SCAN single point with band energies, 4 runs (6 atoms): from 7 s (192 k-points, bands at 4 k-points) to 19 s (98 k-points, bands at 64 k-points) on 4 vCPUs, summing to 45 s.", "Our DFT code, HSE06 single point with band energies (6 atoms, 98 k-points, bands at 4 k-points): 38 s on 16 vCPUs (AMD EPYC).", "Our DFT code, r²SCAN DFPT Γ-point phonons, permittivity and Born charges with their ground state (6 atoms, 192 k-points, further k-points of its own for the field's response): 18 s on 16 vCPUs (AMD EPYC).", "pydefect, finite-size charge corrections, 18 runs: 2 to 5 s each on 4 vCPUs (AMD EPYC), summing to 55 s.", "Its runs, timed or not, include those on the perfect crystal, and the semilocal search for the defect's structures."]}}